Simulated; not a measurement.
{"formula": "MnPt8", "space_group": "I4/mmm", "property": "magnetic ground state among collinear orders", "method": {"name": "r²SCAN", "program": "dft", "known_error": "On metals of V to Ni other than oxides and halides in our tests, it told rightly whether a magnet has a net moment or is an antiferromagnet in 82 of 96, made strong magnets' net moments 14% too large on average, and gave moments to 13 of 22 that have no magnetic order. Its competing phases and elements may have used one too. Put on one zero, their energies agreed within 0.13 meV per atom in nine of ten, but about one magnetic run in fifty ended in another state."}, "notes": ["The moments are spins alone, and a site's is that within a sphere whose radius is about 0.4 of its atom's shortest bond.", "A label such as Pt1 counts that element's sites, in the structure's order.", "The values with spin–orbit coupling rest on a further run, with no atom moved and the spins started along c. All the others leave it out.", "The polarisation is averaged over about 0.1 eV.", "Moments that are too large can reverse the polarisation's sign, as they do in iron.", "In our tests r²SCAN made most magnetic metals' net moments too large, a few by over half. A weak moment can be several times too large, and even a large one may not be real."], "caution": "Some of these results are doubtful; see the notes after them.", "values": {"magnetic_order": "ferromagnetic", "kind_of_order_is_decided_in_this_method": true, "net_moment_μB_per_formula_unit": 5.56, "magnetisation_T": 0.48, "site_moments_μB": {"Mn": 4.06, "Pt1": 0.2, "Pt2": 0.19}, "spin_polarisation_at_fermi_level_percent": 12, "with_spin_orbit": {"sizes_of_spin_moments_μB": {"Mn": 4.03, "Pt": 0.13}, "net_spin_moment_μB_per_formula_unit": 5.07}, "without_it_on_the_same_k_points": {"sizes_of_spin_moments_μB": {"Mn": 4.05, "Pt": 0.18}, "net_spin_moment_μB_per_formula_unit": 5.48}, "list_of_orders": [{"order": "parallel spins", "energy_meV_per_magnetic_atom": 0}, {"order": "spins opposed in none of the Mn–Mn pairs at 3.92 Å and 1/4 at 6.21 Å", "energy_meV_per_magnetic_atom": 18.7}, {"order": "spins opposed in none of the Mn–Mn pairs at 3.92 Å and half at 6.21 Å", "energy_meV_per_magnetic_atom": 33}, {"order": "spins opposed in none of the Mn–Mn pairs at 3.92 Å and all at 6.21 Å", "energy_meV_per_magnetic_atom": 44}, {"order": "spins opposed in all of the Mn–Mn pairs at 3.92 Å and half at 6.21 Å", "energy_meV_per_magnetic_atom": 56}]}, "structure": {"cell": {"a": 8.333, "c": 3.925}, "sites": [["Mn", "2a", 0, 0, 0], ["Pt", "8h", 0.3365, 0.3365, 0], ["Pt", "8i", 0.3299, 0, 0]], "relaxed_in": "r²SCAN", "starting_structure": "a calculated one, made by putting other elements into a structure from the Materials Project or the Crystallography Open Database and relaxing it with the learned potential PET-OMat"}, "ground_state": {"method": "r²SCAN", "program": "dft", "energy_above_hull_meV_per_atom": 0}, "notes_on_the_results": {"notes": ["By their coarse meshes of k-points, the list's energies can be several meV off.", "This is the lowest state found from five collinear starts. The list's distances and energies, per Mn, are from rougher runs with fewer k-points, on the structure relaxed from parallel spins. With the two compared states relaxed and with the full k-points, the best other state lies 13.9 meV per Mn higher. The best other state turns over less often than the simplest orders do, as with two layers up and two down. Against parallel spins, one of the simplest lies at +47 meV per Mn with the full k-points, and any that had only a rougher run may lie lower."]}}